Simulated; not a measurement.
{"material": "amorphous SiO₂/largely crystalline HfO₂ with an oxide layer of Mo", "family": "dipole layers between amorphous silica and largely crystalline hafnia", "design": {"dopant": "Mo", "codopant": null, "share": 50}, "added_cations_1e14_per_cm2": {"Mo": 7.26}, "method": "Learned potentials made this structure. NEP89 quenched the two films, and PET-MAD relaxed them, and then, with every mass set to 25 u, melted the middle of the stack at 5000 K, held it at 3200 K for 4.5 ps, cooled it to 1400 K in 9 ps and then to 100 K, and relaxed it. r²SCAN at 500 eV (PAW, Γ point, dipole correction) then relaxed it for up to 12 steps, towards 0.12 eV/Å. Atoms tagged 0 stayed where the potentials put them, and those tagged 2 moved as one body. The undoped stacks' and crystalline oxides' values were calculated beforehand in the DFT code, with the same PAW files. A threshold shift is the vacuum step of a blank, which is the same stack with a layer of HfO₂, less this stack's.", "check_against_measurements": "This method missed its check: for six elements, differences between mean shifts were 0.32 V off, where 0.25 was allowed and predicting no change gives 0.44. That supports a large change's direction, and not its size. The other quantities are unchecked. No measured shift was compared for Mo.", "limits": "There is no silicon channel, gate metal or fixed charge, and the layer was put at the interface by hand. The potentials have no explicit long-range electrostatics. PET-MAD's energies favour large dipoles more than r²SCAN's do, so it probably exaggerates differences between layers. The slab's free faces can set its gap. The melt's height is fixed by an assumed volume for each oxide, which the added thickness mostly repeats.", "note": "This is one small glass. Its step scatters from glass to glass by 0.6 to 1.2 V, depending on the layer, so only the mean of many is a prediction. A state's shares are as the DFT code divides it among the atoms, and another division would give other shares.", "zero_of_the_shifts": "The blank only adds HfO₂ to HfO₂, which should shift nothing, yet its vacuum step lies 0.26 ± 0.05 V from that of the stack with no layer, for an unknown cause. So the zero of these shifts is unsure by about that much, and those from the blank were mostly more negative than the measured ones. This layer's mean shift is negative from the blank and positive from the stack with no layer, so the calculation doesn't show which way it moves a threshold.", "threshold_shift_of_all_cells_V": {"mean": -0.252, "standard_error": 0.083, "cells": 124, "mean_from_the_stack_with_no_layer": 0.008}, "r2SCAN": {"vacuum_step_hafnia_less_silica_eV": -0.893, "slab_gap_eV": 2.042, "highest_filled_state_shares": {"O": 0.96, "Si": 0.0, "Hf": 0.04, "Mo": 0.0}, "lowest_empty_state_shares": {"O": 0.37, "Si": 0.02, "Hf": 0.0, "Mo": 0.61}, "threshold_shift_V": -0.473, "largest_force_left_eV_per_angstrom": 0.737, "dopants": {"Mo": {"effective_coordination_number": 4.03, "oxygen_bond_angstrom": 1.788, "share_of_its_oxygens_on_Si": 0.15, "share_of_its_oxygens_on_Hf": 0.58}}, "Si_O_Si_bridges": 45, "oxygens_on_one_Si": 6, "O_O_bonds": 0}, "structure_from_the_learned_potentials": {"cell_angstrom": [10.5, 10.5, 31.0], "elements": "O O O O O Si Si O Si Si Si Si O O O O O O Si O O O Si O Si Si O Si Si O O O O O O Si O O O O Si O O O O Si Si Si O O O Si Si Si O O O O O O O Si O O O Si O O Si Si O O Hf O O O Hf Hf O O O O Hf O O Hf O O Hf O Hf O O O Hf O O O O O Hf Hf O O O O O O O Hf O O O O O O O Hf Hf Hf Hf O O O O O Hf O O Hf Hf O O Hf Hf O O Hf Hf O Hf Hf O O O O Mo O O Mo O O O O O O O O O O O Mo O O Mo O O Mo O Mo Mo Mo O O O O", "tags": "00011101110100101100001110110011101000110001010010101100001001111000111112211211212111211122221112222112222221121112112221112222221211211211122111111111111111111111111111111111", "positions_angstrom": [[0.65, 7.372, 8.729], [7.923, 1.244, 8.958], [8.606, 9.774, 5.945], [2.538, 2.619, 13.12], [2.666, 9.795, 10.982], [8.051, 6.479, 10.048], [7.054, 9.508, 6.387], [6.887, 6.322, 11.162], [8.193, 2.789, 9.266], [5.599, 5.66, 11.906], [3.577, 5.791, 7.32], [2.728, 9.228, 12.504], [9.646, 9.429, 8.252], [1.666, 3.479, 5.393], [8.87, 7.851, 10.22], [0.365, 2.667, 7.491], [0.484, 3.911, 12.008], [1.857, 6.044, 11.235], [6.63, 6.561, 7.123], [2.725, 1.775, 7.014], [2.504, 6.864, 6.721], [7.392, 6.573, 8.567], [3.377, 1.286, 13.545], [1.144, 1.45, 11.302], [7.024, 3.241, 11.833], [6.426, 0.661, 8.695], [5.705, 0.464, 10.13], [9.578, 4.066, 11.243], [10.016, 9.482, 6.684], [9.395, 3.806, 5.62], [9.545, 2.865, 10.139], [9.194, 5.352, 10.323], [4.219, 8.647, 12.649], [0.58, 0.2, 6.501], [6.957, 1.686, 12.178], [1.262, 1.297, 7.504], [8.175, 3.65, 7.933], [7.003, 2.709, 5.694], [6.983, 3.384, 10.2], [4.382, 5.699, 10.865], [0.353, 3.848, 6.344], [1.536, 0.612, 8.933], [5.041, 6.431, 7.411], [4.481, 1.026, 12.378], [3.737, 4.37, 6.574], [1.32, 6.491, 12.698], [5.783, 1.675, 6.003], [3.136, 2.977, 6.009], [8.422, 3.862, 12.362], [4.432, 2.27, 5.276], [2.437, 10.45, 13.518], [7.929, 3.869, 6.346], [2.937, 5.202, 10.352], [1.384, 0.116, 10.438], [6.676, 9.743, 7.96], [6.801, 7.912, 6.218], [5.627, 1.62, 7.637], [6.175, 0.134, 5.561], [5.374, 6.502, 13.272], [0.434, 5.36, 6.961], [0.163, 8.031, 6.268], [10.134, 8.478, 9.45], [0.23, 9.49, 10.556], [5.81, 4.129, 12.395], [1.739, 8.032, 12.866], [0.928, 6.899, 7.174], [2.892, 5.455, 8.751], [7.207, 5.324, 6.236], [5.879, 0.562, 11.746], [1.722, 2.884, 11.756], [2.665, 3.621, 10.646], [1.767, 5.606, 13.999], [6.71, 4.58, 19.161], [1.598, 0.177, 23.711], [10.342, 8.282, 25.721], [7.164, 7.072, 22.11], [3.711, 1.999, 16.863], [3.345, 1.594, 24.195], [3.312, 6.808, 22.067], [2.681, 9.117, 20.758], [6.847, 0.224, 25.666], [3.026, 1.437, 21.81], [10.343, 6.842, 24.198], [1.043, 3.156, 19.764], [1.446, 6.911, 16.278], [1.48, 7.44, 21.269], [5.094, 7.957, 23.908], [3.803, 0.825, 18.596], [1.44, 0.168, 21.543], [0.248, 1.662, 22.061], [5.095, 9.43, 25.296], [8.606, 5.428, 23.712], [3.344, 0.224, 25.668], [8.591, 7.954, 23.91], [9.935, 3.673, 18.678], [6.036, 2.691, 19.576], [4.821, 5.322, 19.662], [6.841, 8.283, 25.724], [5.094, 2.708, 23.904], [6.846, 5.473, 25.667], [5.095, 4.179, 25.295], [1.33, 3.474, 21.76], [5.42, 0.394, 20.477], [10.347, 5.473, 25.671], [3.345, 5.475, 25.669], [3.345, 8.284, 25.722], [8.606, 0.177, 23.712], [1.597, 5.427, 23.712], [10.347, 0.222, 25.669], [8.665, 8.576, 21.717], [7.971, 3.548, 17.67], [8.595, 2.705, 23.909], [3.296, 3.797, 21.031], [8.254, 8.039, 19.79], [8.643, 2.404, 20.04], [1.594, 7.955, 23.911], [2.977, 6.592, 18.422], [4.351, 9.453, 19.515], [3.343, 6.844, 24.197], [6.842, 6.844, 24.198], [1.595, 9.429, 25.297], [1.419, 5.525, 20.704], [5.3, 7.937, 20.388], [9.794, 1.77, 17.677], [5.099, 0.181, 23.711], [10.347, 3.032, 25.719], [8.595, 9.428, 25.297], [6.843, 3.034, 25.72], [1.598, 2.705, 23.907], [1.597, 4.178, 25.296], [8.667, 5.335, 21.609], [3.347, 3.033, 25.721], [6.758, 4.801, 21.16], [5.184, 6.299, 21.401], [6.844, 1.595, 24.196], [10.02, 4.085, 22.03], [0.739, 7.668, 19.3], [8.598, 4.179, 25.296], [4.174, 2.096, 20.146], [0.126, 9.14, 21.728], [2.696, 4.783, 19.306], [10.346, 1.592, 24.195], [5.096, 5.43, 23.71], [9.999, 6.876, 22.007], [1.006, 0.409, 19.504], [7.607, 7.718, 13.862], [1.755, 7.75, 17.816], [0.892, 4.722, 17.678], [9.56, 6.044, 15.519], [9.331, 7.254, 14.308], [8.792, 5.081, 19.565], [5.435, 8.873, 15.039], [8.046, 1.174, 15.66], [3.995, 1.462, 14.984], [10.172, 8.638, 14.73], [1.825, 1.17, 16.75], [5.756, 9.0, 18.046], [10.172, 6.54, 12.785], [5.74, 2.194, 16.803], [3.604, 3.257, 18.444], [0.223, 9.385, 17.283], [5.828, 8.326, 13.518], [6.892, 1.962, 22.073], [2.821, 3.893, 16.007], [0.58, 0.498, 17.797], [2.872, 9.109, 17.832], [6.752, 6.278, 17.998], [7.456, 1.8, 17.105], [8.097, 10.336, 20.98], [7.222, 7.989, 18.249], [7.295, 1.355, 20.504], [1.35, 4.818, 15.712], [6.49, 9.699, 12.407], [8.199, 8.346, 16.921], [0.242, 3.653, 15.261], [7.46, 0.593, 18.41]]}, "structure_after_r2SCAN": {"cell_angstrom": [10.5, 10.5, 31.0], "elements": "O O O O O Si Si O Si Si Si Si O O O O O O Si O O O Si O Si Si O Si Si O O O O O O Si O O O O Si O O O O Si Si Si O O O Si Si Si O O O O O O O Si O O O Si O O Si Si O O Hf O O O Hf Hf O O O O Hf O O Hf O O Hf O Hf O O O Hf O O O O O Hf Hf O O O O O O O Hf O O O O O O O Hf Hf Hf Hf O O O O O Hf O O Hf Hf O O Hf Hf O O Hf Hf O Hf Hf O O O O Mo O O Mo O O O O O O O O O O O Mo O O Mo O O Mo O Mo Mo Mo O O O O", "tags": "00011101110100101100001110110011101000110001010010101100001001111000111112211211212111211122221112222112222221121112112221112222221211211211122111111111111111111111111111111111", "positions_angstrom": [[0.65, 7.372, 8.729], [7.923, 1.244, 8.958], [8.606, 9.774, 5.945], [2.604, 2.672, 13.12], [2.76, 9.967, 10.984], [8.068, 6.518, 10.04], [7.054, 9.508, 6.387], [6.896, 6.374, 11.151], [8.198, 2.792, 9.267], [5.615, 5.721, 11.918], [3.577, 5.791, 7.32], [2.946, 9.376, 12.484], [9.646, 9.429, 8.252], [1.666, 3.479, 5.393], [8.887, 7.89, 10.215], [0.365, 2.667, 7.491], [0.5, 3.969, 12.027], [1.801, 6.164, 11.11], [6.63, 6.561, 7.123], [2.725, 1.775, 7.014], [2.504, 6.864, 6.721], [7.392, 6.573, 8.567], [3.591, 1.431, 13.524], [1.141, 1.51, 11.312], [7.06, 3.306, 11.829], [6.426, 0.661, 8.695], [5.78, 0.439, 10.151], [9.608, 4.117, 11.231], [10.016, 9.482, 6.684], [9.395, 3.806, 5.62], [9.548, 2.902, 10.143], [9.225, 5.404, 10.311], [4.4, 8.704, 12.508], [0.58, 0.2, 6.501], [7.075, 1.749, 12.177], [1.262, 1.297, 7.504], [8.175, 3.65, 7.933], [7.003, 2.709, 5.694], [6.997, 3.411, 10.193], [4.349, 5.784, 10.935], [0.353, 3.848, 6.344], [1.536, 0.612, 8.933], [5.041, 6.431, 7.411], [4.596, 1.138, 12.282], [3.737, 4.37, 6.574], [1.396, 6.715, 12.571], [5.783, 1.675, 6.003], [3.136, 2.977, 6.009], [8.442, 3.965, 12.345], [4.432, 2.27, 5.276], [2.747, 10.533, 13.603], [7.929, 3.869, 6.346], [2.932, 5.266, 10.354], [1.411, 0.173, 10.457], [6.676, 9.743, 7.96], [6.801, 7.912, 6.218], [5.627, 1.62, 7.637], [6.175, 0.134, 5.561], [5.48, 6.567, 13.298], [0.434, 5.36, 6.961], [0.163, 8.031, 6.268], [10.168, 8.501, 9.453], [0.309, 9.491, 10.554], [5.83, 4.181, 12.376], [1.887, 8.219, 12.769], [0.928, 6.899, 7.174], [2.892, 5.455, 8.751], [7.207, 5.324, 6.236], [6.012, 0.61, 11.752], [1.739, 2.935, 11.784], [2.674, 3.693, 10.681], [1.995, 5.823, 13.794], [7.454, 5.267, 18.835], [2.311, 0.891, 23.358], [11.055, 8.996, 25.368], [7.888, 7.786, 21.766], [4.347, 2.654, 16.618], [4.058, 2.308, 23.842], [4.053, 7.538, 21.708], [3.397, 9.828, 20.43], [7.56, 0.938, 25.313], [3.709, 2.157, 21.477], [11.056, 7.556, 23.845], [1.63, 3.833, 19.43], [2.306, 7.474, 15.926], [2.202, 8.149, 20.939], [5.807, 8.671, 23.554], [4.472, 1.521, 18.309], [2.139, 0.872, 21.212], [0.934, 2.347, 21.715], [5.808, 10.144, 24.943], [9.319, 6.142, 23.359], [4.058, 0.938, 25.314], [9.304, 8.668, 23.557], [10.666, 4.346, 18.177], [6.711, 3.411, 19.23], [5.569, 6.022, 19.349], [7.554, 8.997, 25.371], [5.807, 3.422, 23.551], [7.559, 6.187, 25.314], [5.808, 4.894, 24.942], [2.007, 4.159, 21.395], [6.106, 1.1, 20.158], [11.06, 6.187, 25.318], [4.058, 6.189, 25.316], [4.058, 8.998, 25.369], [9.319, 0.891, 23.359], [2.31, 6.141, 23.359], [11.06, 0.936, 25.316], [9.374, 9.309, 21.389], [8.615, 4.234, 17.29], [9.308, 3.42, 23.556], [3.994, 4.516, 20.719], [8.947, 8.769, 19.454], [9.305, 3.134, 19.673], [2.307, 8.669, 23.558], [3.789, 7.442, 18.224], [5.06, 10.154, 19.212], [4.056, 7.559, 23.843], [7.555, 7.558, 23.845], [2.308, 10.144, 24.944], [2.128, 6.24, 20.385], [6.072, 8.65, 20.037], [10.329, 2.306, 17.427], [5.812, 0.895, 23.358], [11.06, 3.747, 25.366], [9.308, 10.142, 24.944], [7.556, 3.748, 25.367], [2.31, 3.419, 23.554], [2.31, 4.893, 24.943], [9.443, 6.034, 21.239], [4.06, 3.747, 25.368], [7.52, 5.525, 20.816], [5.939, 7.019, 21.073], [7.557, 2.31, 23.843], [10.745, 4.798, 21.797], [1.476, 8.4, 18.955], [9.311, 4.893, 24.943], [4.867, 2.829, 19.84], [0.835, 9.85, 21.413], [3.464, 5.573, 19.028], [11.059, 2.306, 23.842], [5.809, 6.144, 23.357], [10.714, 7.596, 21.652], [1.632, 1.02, 19.175], [7.705, 7.84, 14.013], [2.498, 8.445, 17.482], [1.745, 5.663, 17.625], [10.153, 6.881, 15.58], [9.544, 7.769, 14.25], [9.566, 5.712, 19.192], [5.4, 8.929, 15.009], [8.671, 1.841, 15.359], [4.392, 1.771, 14.841], [10.213, 9.294, 14.218], [2.378, 1.971, 16.567], [6.353, 9.67, 17.679], [10.27, 6.815, 12.789], [6.351, 2.91, 16.4], [4.225, 3.961, 18.169], [0.923, 9.99, 16.852], [5.943, 8.381, 13.537], [7.583, 2.683, 21.724], [3.408, 4.523, 15.766], [1.166, 1.097, 17.486], [3.525, 9.858, 17.461], [7.467, 6.987, 17.691], [8.06, 2.489, 16.78], [8.824, 11.061, 20.636], [7.854, 8.711, 17.958], [7.99, 2.061, 20.155], [1.955, 5.483, 15.669], [6.633, 9.785, 12.478], [8.782, 9.083, 16.595], [0.637, 4.345, 15.817], [8.002, 1.278, 18.09]]}, "run_times": ["melt and quench of 2 cells with the learned potential PET-MAD, 64 runs (176 atoms): 2,245 to 7,920 s each on 4 vCPUs (AMD EPYC, Intel Xeon).", "r²SCAN relaxation, 128 runs (176 atoms): 134 to 1,519 s each on 16 vCPUs (AMD EPYC, Intel Xeon).", "HSE06 single point, 4 runs (176 atoms): 613 to 1,022 s each on 16 vCPUs (AMD EPYC, Intel Xeon)."]}